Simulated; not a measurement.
{"series": "exchange with a surface group, as the crystal changes (reaction: Mg(C₅H₅)₂(g) + NH₂* → NH(MgC₅H₅)* + C₅H₆(g); face: (0001); cover of the other sites: H; other atom's group: H)", "what_changes": "the crystal", "about": "These values are gathered from the members' own records, and the series may have further members that aren't given here. A pair of members is compared in the methods that have both. The methods disagree on it if two put it in opposite orders, each by more than any stated margin, and it's otherwise too close to tell if one is within that margin. Signs are counted likewise. A percentage is null where the mean size is within the margin. Agreement between methods doesn't show that they're right.", "quantities": [{"quantity": "the barrier from the lowest earlier minimum on the surface to the saddle, in eV", "methods_and_checks": ["Plane-wave PAW DFT on slabs in the DFT code, with no zero-point terms. A learned potential proposed the structures, r²SCAN+rVV10 converged them, and any other method is a single point on those. This sort of step hasn't been checked against measurements. Where 17 of our saddles' energies from the gas were set against experiments, mostly for small molecules on silicon and metals, r²SCAN+rVV10 was off by 0.38 eV on average (70% of their mean size), and too low in 16. On the same structures the error was 0.30 eV (55%) in rev-vdW-DF2, 0.28 eV (51%) in RPBE. RPBE has no dispersion term, so can put a state that dispersion binds, as it does a large adsorbed molecule, far too high. The methods' agreement is therefore also counted without it."], "members": [{"member": "AlN, at a surface Al atom, with one top atom in four uncovered", "note": "Its own record lists a doubt. Its barrier is out of a deeper well, in which a ligand has passed to the surface.", "r²SCAN+rVV10": 1.81, "HSE06-D3(BJ)": 1.91, "rev-vdW-DF2": 1.71, "RPBE": 1.66, "ωB97M-V": 1.94}, {"member": "Al₀.₂₅Ga₀.₇₅N, at a surface Ga atom, with one top atom in four uncovered", "note": "Its own record lists a doubt. Its path starts with one bond already parted, for which no saddle was located. Its path starts with a bond already parted, so its barrier may be only a later part's.", "r²SCAN+rVV10": 2.08, "HSE06-D3(BJ)": 2.12, "rev-vdW-DF2": 1.94, "RPBE": 1.8, "ωB97M-V": 2.21}, {"member": "GaN, at a surface Ga atom, with one top atom in four uncovered", "note": "Its own record lists a doubt. Its barrier is out of a deeper well, in which a ligand has passed to the surface.", "r²SCAN+rVV10": 1.99, "HSE06-D3(BJ)": 2.09, "rev-vdW-DF2": 1.86, "RPBE": 1.76}, {"member": "InN, at a surface In atom, with one top atom in four uncovered", "note": "Its value was withheld."}, {"member": "In₀.₂₅Ga₀.₇₅N, at a surface Ga atom, with one top atom in four uncovered", "note": "Its own record lists a doubt. Its path starts with one bond already parted, for which no saddle was located.", "r²SCAN+rVV10": 1.37, "HSE06-D3(BJ)": 1.49, "rev-vdW-DF2": 1.25, "RPBE": 1.23}], "agreement": {"margin": 0.03, "all methods but RPBE": {"on_each_member's_sign": {"agree": 4, "disagree": 0}, "on_each_pair's_order": {"agree": 5, "disagree": 0, "too_close_to_tell": 1}}, "all methods": {"on_each_member's_sign": {"agree": 4, "disagree": 0}, "on_each_pair's_order": {"agree": 5, "disagree": 0, "too_close_to_tell": 1}}, "HSE06-D3(BJ) against r²SCAN+rVV10": {"on_each_member's_sign": {"agree": 4, "disagree": 0}, "on_each_pair's_order": {"agree": 5, "disagree": 0, "too_close_to_tell": 1}, "mean_difference": 0.09, "mean_absolute_difference_as_percent_of_the_mean_size": 5.0, "mean_absolute_difference_in_changes_between_members_as_percent_of_their_mean_size": 10.4}, "rev-vdW-DF2 against r²SCAN+rVV10": {"on_each_member's_sign": {"agree": 4, "disagree": 0}, "on_each_pair's_order": {"agree": 6, "disagree": 0}, "mean_difference": -0.123, "mean_absolute_difference_as_percent_of_the_mean_size": 6.8, "mean_absolute_difference_in_changes_between_members_as_percent_of_their_mean_size": 5.6}, "ωB97M-V against r²SCAN+rVV10": {"on_each_member's_sign": {"agree": 2, "disagree": 0}, "on_each_pair's_order": {"agree": 1, "disagree": 0}, "mean_difference": 0.13, "mean_absolute_difference_as_percent_of_the_mean_size": 6.7, "mean_absolute_difference_in_changes_between_members_as_percent_of_their_mean_size": 0.0}, "RPBE against r²SCAN+rVV10": {"on_each_member's_sign": {"agree": 4, "disagree": 0}, "on_each_pair's_order": {"agree": 6, "disagree": 0}, "mean_difference": -0.2, "mean_absolute_difference_as_percent_of_the_mean_size": 11.0, "mean_absolute_difference_in_changes_between_members_as_percent_of_their_mean_size": 21.6}}}, {"quantity": "the largest rise on the whole way from the reactants to the products, any desorption included, in eV", "methods_and_checks": ["Plane-wave PAW DFT on slabs in the DFT code, with no zero-point terms. A learned potential proposed the structures, r²SCAN+rVV10 converged them, and any other method is a single point on those. This sort of step hasn't been checked against measurements. Where 17 of our saddles' energies from the gas were set against experiments, mostly for small molecules on silicon and metals, r²SCAN+rVV10 was off by 0.38 eV on average (70% of their mean size), and too low in 16. On the same structures the error was 0.30 eV (55%) in rev-vdW-DF2, 0.28 eV (51%) in RPBE. RPBE has no dispersion term, so can put a state that dispersion binds, as it does a large adsorbed molecule, far too high. The methods' agreement is therefore also counted without it."], "members": [{"member": "AlN, at a surface Al atom, with one top atom in four uncovered", "note": "Its own record lists a doubt. Its barrier is out of a deeper well, in which a ligand has passed to the surface.", "r²SCAN+rVV10": 1.81, "HSE06-D3(BJ)": 1.91, "rev-vdW-DF2": 1.71, "RPBE": 1.66, "ωB97M-V": 1.94}, {"member": "Al₀.₂₅Ga₀.₇₅N, at a surface Ga atom, with one top atom in four uncovered", "note": "Its own record lists a doubt. Its path starts with one bond already parted, for which no saddle was located. Its path starts with a bond already parted, so its barrier may be only a later part's.", "r²SCAN+rVV10": 2.08, "HSE06-D3(BJ)": 2.12, "rev-vdW-DF2": 1.94, "RPBE": 1.8, "ωB97M-V": 2.21}, {"member": "GaN, at a surface Ga atom, with one top atom in four uncovered", "note": "Its own record lists a doubt. Its barrier is out of a deeper well, in which a ligand has passed to the surface.", "r²SCAN+rVV10": 1.99, "HSE06-D3(BJ)": 2.09, "rev-vdW-DF2": 1.86, "RPBE": 1.76}, {"member": "InN, at a surface In atom, with one top atom in four uncovered", "note": "Its value was withheld."}, {"member": "In₀.₂₅Ga₀.₇₅N, at a surface Ga atom, with one top atom in four uncovered", "note": "Its own record lists a doubt. Its path starts with one bond already parted, for which no saddle was located.", "r²SCAN+rVV10": 1.9, "HSE06-D3(BJ)": 2.03, "rev-vdW-DF2": 1.61, "RPBE": 1.23}], "agreement": {"margin": 0.03, "all methods but RPBE": {"on_each_member's_sign": {"agree": 4, "disagree": 0}, "on_each_pair's_order": {"agree": 4, "disagree": 1, "too_close_to_tell": 1}}, "all methods": {"on_each_member's_sign": {"agree": 4, "disagree": 0}, "on_each_pair's_order": {"agree": 4, "disagree": 1, "too_close_to_tell": 1}}, "HSE06-D3(BJ) against r²SCAN+rVV10": {"on_each_member's_sign": {"agree": 4, "disagree": 0}, "on_each_pair's_order": {"agree": 5, "disagree": 0, "too_close_to_tell": 1}, "mean_difference": 0.0925, "mean_absolute_difference_as_percent_of_the_mean_size": 4.8, "mean_absolute_difference_in_changes_between_members_as_percent_of_their_mean_size": 30.0}, "rev-vdW-DF2 against r²SCAN+rVV10": {"on_each_member's_sign": {"agree": 4, "disagree": 0}, "on_each_pair's_order": {"agree": 5, "disagree": 1}, "mean_difference": -0.165, "mean_absolute_difference_as_percent_of_the_mean_size": 8.5, "mean_absolute_difference_in_changes_between_members_as_percent_of_their_mean_size": 64.4}, "ωB97M-V against r²SCAN+rVV10": {"on_each_member's_sign": {"agree": 2, "disagree": 0}, "on_each_pair's_order": {"agree": 1, "disagree": 0}, "mean_difference": 0.13, "mean_absolute_difference_as_percent_of_the_mean_size": 6.7, "mean_absolute_difference_in_changes_between_members_as_percent_of_their_mean_size": 0.0}, "RPBE against r²SCAN+rVV10": {"on_each_member's_sign": {"agree": 4, "disagree": 0}, "on_each_pair's_order": {"agree": 5, "disagree": 1}, "mean_difference": -0.333, "mean_absolute_difference_as_percent_of_the_mean_size": 17.1, "mean_absolute_difference_in_changes_between_members_as_percent_of_their_mean_size": 178.9}}}, {"quantity": "the saddle's energy from the gas, in eV", "methods_and_checks": ["Plane-wave PAW DFT on slabs in the DFT code, with no zero-point terms. A learned potential proposed the structures, r²SCAN+rVV10 converged them, and any other method is a single point on those. This sort of step hasn't been checked against measurements. Where 17 of our saddles' energies from the gas were set against experiments, mostly for small molecules on silicon and metals, r²SCAN+rVV10 was off by 0.38 eV on average (70% of their mean size), and too low in 16. On the same structures the error was 0.30 eV (55%) in rev-vdW-DF2, 0.28 eV (51%) in RPBE. RPBE has no dispersion term, so can put a state that dispersion binds, as it does a large adsorbed molecule, far too high. The methods' agreement is therefore also counted without it."], "members": [{"member": "AlN, at a surface Al atom, with one top atom in four uncovered", "note": "Its own record lists a doubt. Its barrier is out of a deeper well, in which a ligand has passed to the surface.", "r²SCAN+rVV10": 0.3, "HSE06-D3(BJ)": 0.02, "rev-vdW-DF2": 0.31, "RPBE": 1.59, "ωB97M-V": 0.26}, {"member": "Al₀.₂₅Ga₀.₇₅N, at a surface Ga atom, with one top atom in four uncovered", "note": "Its own record lists a doubt. Its path starts with one bond already parted, for which no saddle was located. Its path starts with a bond already parted, so its barrier may be only a later part's.", "r²SCAN+rVV10": 0.39, "HSE06-D3(BJ)": 0.14, "rev-vdW-DF2": 0.44, "RPBE": 1.72, "ωB97M-V": 0.38}, {"member": "GaN, at a surface Ga atom, with one top atom in four uncovered", "note": "Its own record lists a doubt. Its barrier is out of a deeper well, in which a ligand has passed to the surface.", "r²SCAN+rVV10": 0.42, "HSE06-D3(BJ)": 0.16, "rev-vdW-DF2": 0.46, "RPBE": 1.7}, {"member": "InN, at a surface In atom, with one top atom in four uncovered", "note": "Its own record lists a doubt. Its path starts with a bond already parted, so its barrier may be only a later part's.", "r²SCAN+rVV10": 0.33, "HSE06-D3(BJ)": 0.11, "rev-vdW-DF2": 0.34, "RPBE": 1.55}, {"member": "In₀.₂₅Ga₀.₇₅N, at a surface Ga atom, with one top atom in four uncovered", "note": "Its own record lists a doubt. Its path starts with one bond already parted, for which no saddle was located.", "r²SCAN+rVV10": -0.28, "HSE06-D3(BJ)": -0.49, "rev-vdW-DF2": -0.21, "RPBE": 1.09}], "agreement": {"margin": 0.03, "all methods but RPBE": {"on_each_member's_sign": {"agree": 4, "disagree": 0, "too_close_to_tell": 1}, "on_each_pair's_order": {"agree": 7, "disagree": 0, "too_close_to_tell": 3}}, "all methods": {"on_each_member's_sign": {"agree": 3, "disagree": 1, "too_close_to_tell": 1}, "on_each_pair's_order": {"agree": 7, "disagree": 1, "too_close_to_tell": 2}}, "HSE06-D3(BJ) against r²SCAN+rVV10": {"on_each_member's_sign": {"agree": 4, "disagree": 0, "too_close_to_tell": 1}, "on_each_pair's_order": {"agree": 7, "disagree": 0, "too_close_to_tell": 3}, "mean_difference": -0.244, "mean_absolute_difference_as_percent_of_the_mean_size": 70.9, "mean_absolute_difference_in_changes_between_members_as_percent_of_their_mean_size": 12.1}, "rev-vdW-DF2 against r²SCAN+rVV10": {"on_each_member's_sign": {"agree": 5, "disagree": 0}, "on_each_pair's_order": {"agree": 8, "disagree": 0, "too_close_to_tell": 2}, "mean_difference": 0.036, "mean_absolute_difference_as_percent_of_the_mean_size": 10.5, "mean_absolute_difference_in_changes_between_members_as_percent_of_their_mean_size": 10.7}, "ωB97M-V against r²SCAN+rVV10": {"on_each_member's_sign": {"agree": 2, "disagree": 0}, "on_each_pair's_order": {"agree": 1, "disagree": 0}, "mean_difference": -0.025, "mean_absolute_difference_as_percent_of_the_mean_size": 7.2, "mean_absolute_difference_in_changes_between_members_as_percent_of_their_mean_size": 33.3}, "RPBE against r²SCAN+rVV10": {"on_each_member's_sign": {"agree": 4, "disagree": 1}, "on_each_pair's_order": {"agree": 8, "disagree": 0, "too_close_to_tell": 2}, "mean_difference": 1.3, "mean_absolute_difference_as_percent_of_the_mean_size": 377.3, "mean_absolute_difference_in_changes_between_members_as_percent_of_their_mean_size": 23.5}}}, {"quantity": "the adsorption energy, in eV", "methods_and_checks": ["Plane-wave PAW DFT on slabs in the DFT code, with no zero-point terms. A learned potential proposed the structures, r²SCAN+rVV10 converged them, and any other method is a single point on those. This sort of step hasn't been checked against measurements. Where 17 of our saddles' energies from the gas were set against experiments, mostly for small molecules on silicon and metals, r²SCAN+rVV10 was off by 0.38 eV on average (70% of their mean size), and too low in 16. On the same structures the error was 0.30 eV (55%) in rev-vdW-DF2, 0.28 eV (51%) in RPBE. RPBE has no dispersion term, so can put a state that dispersion binds, as it does a large adsorbed molecule, far too high. The methods' agreement is therefore also counted without it."], "members": [{"member": "AlN, at a surface Al atom, with one top atom in four uncovered", "note": "Its own record lists a doubt. Its barrier is out of a deeper well, in which a ligand has passed to the surface.", "r²SCAN+rVV10": -1.22, "HSE06-D3(BJ)": -1.39, "rev-vdW-DF2": -1.1, "RPBE": 0.04, "ωB97M-V": -1.31}, {"member": "GaN, at a surface Ga atom, with one top atom in four uncovered", "note": "Its own record lists a doubt. In its adsorbed state a bond of the surface's own has already changed. Its barrier is out of a deeper well, in which a ligand has passed to the surface.", "r²SCAN+rVV10": -1.36, "HSE06-D3(BJ)": -1.62, "rev-vdW-DF2": -1.19, "RPBE": 0.1}, {"member": "InN, at a surface In atom, with one top atom in four uncovered", "note": "Its value was withheld."}], "agreement": {"margin": 0.03, "all methods but RPBE": {"on_each_member's_sign": {"agree": 2, "disagree": 0}, "on_each_pair's_order": {"agree": 1, "disagree": 0}}, "all methods": {"on_each_member's_sign": {"agree": 0, "disagree": 2}, "on_each_pair's_order": {"agree": 0, "disagree": 1}}, "HSE06-D3(BJ) against r²SCAN+rVV10": {"on_each_member's_sign": {"agree": 2, "disagree": 0}, "on_each_pair's_order": {"agree": 1, "disagree": 0}, "mean_difference": -0.215, "mean_absolute_difference_as_percent_of_the_mean_size": 16.7, "mean_absolute_difference_in_changes_between_members_as_percent_of_their_mean_size": 64.3}, "rev-vdW-DF2 against r²SCAN+rVV10": {"on_each_member's_sign": {"agree": 2, "disagree": 0}, "on_each_pair's_order": {"agree": 1, "disagree": 0}, "mean_difference": 0.145, "mean_absolute_difference_as_percent_of_the_mean_size": 11.2, "mean_absolute_difference_in_changes_between_members_as_percent_of_their_mean_size": 35.7}, "RPBE against r²SCAN+rVV10": {"on_each_member's_sign": {"agree": 0, "disagree": 2}, "on_each_pair's_order": {"agree": 0, "disagree": 1}, "mean_difference": 1.36, "mean_absolute_difference_as_percent_of_the_mean_size": 105.4, "mean_absolute_difference_in_changes_between_members_as_percent_of_their_mean_size": 142.9}}}, {"quantity": "the reaction energy, in eV", "methods_and_checks": ["Plane-wave PAW DFT on slabs in the DFT code, with no zero-point terms. A learned potential proposed the structures, r²SCAN+rVV10 converged them, and any other method is a single point on those. This sort of step hasn't been checked against measurements. Where 17 of our saddles' energies from the gas were set against experiments, mostly for small molecules on silicon and metals, r²SCAN+rVV10 was off by 0.38 eV on average (70% of their mean size), and too low in 16. On the same structures the error was 0.30 eV (55%) in rev-vdW-DF2, 0.28 eV (51%) in RPBE. RPBE has no dispersion term, so can put a state that dispersion binds, as it does a large adsorbed molecule, far too high. The methods' agreement is therefore also counted without it."], "members": [{"member": "AlN, at a surface Al atom, with one top atom in four uncovered", "note": "Its own record lists a doubt. Its barrier is out of a deeper well, in which a ligand has passed to the surface.", "r²SCAN+rVV10": -0.09, "HSE06-D3(BJ)": -0.28, "rev-vdW-DF2": -0.16, "RPBE": 0.02, "ωB97M-V": -0.19}, {"member": "Al₀.₂₅Ga₀.₇₅N, at a surface Ga atom, with one top atom in four uncovered", "note": "Its own record lists a doubt. Its path starts with a bond already parted, so its barrier may be only a later part's.", "r²SCAN+rVV10": 0.0, "HSE06-D3(BJ)": -0.18, "rev-vdW-DF2": -0.08, "RPBE": 0.09, "ωB97M-V": -0.08}, {"member": "GaN, at a surface Ga atom, with one top atom in four uncovered", "note": "Its own record lists a doubt. Its barrier is out of a deeper well, in which a ligand has passed to the surface.", "r²SCAN+rVV10": 0.25, "HSE06-D3(BJ)": 0.06, "rev-vdW-DF2": 0.16, "RPBE": 0.33}, {"member": "InN, at a surface In atom, with one top atom in four uncovered", "note": "Its own record lists a doubt. Its path starts with a bond already parted, so its barrier may be only a later part's.", "r²SCAN+rVV10": 0.28, "HSE06-D3(BJ)": 0.13, "rev-vdW-DF2": 0.18, "RPBE": 0.35}, {"member": "In₀.₂₅Ga₀.₇₅N, at a surface Ga atom, with one top atom in four uncovered", "note": "Its own record lists a doubt.", "r²SCAN+rVV10": 0.25, "HSE06-D3(BJ)": 0.06, "rev-vdW-DF2": 0.16, "RPBE": 0.36}], "agreement": {"margin": 0.03, "all methods but RPBE": {"on_each_member's_sign": {"agree": 4, "disagree": 0, "too_close_to_tell": 1}, "on_each_pair's_order": {"agree": 7, "disagree": 0, "too_close_to_tell": 3}}, "all methods": {"on_each_member's_sign": {"agree": 3, "disagree": 1, "too_close_to_tell": 1}, "on_each_pair's_order": {"agree": 7, "disagree": 0, "too_close_to_tell": 3}}, "HSE06-D3(BJ) against r²SCAN+rVV10": {"on_each_member's_sign": {"agree": 4, "disagree": 0, "too_close_to_tell": 1}, "on_each_pair's_order": {"agree": 7, "disagree": 0, "too_close_to_tell": 3}, "mean_difference": -0.18, "mean_absolute_difference_as_percent_of_the_mean_size": 103.4, "mean_absolute_difference_in_changes_between_members_as_percent_of_their_mean_size": 9.1}, "rev-vdW-DF2 against r²SCAN+rVV10": {"on_each_member's_sign": {"agree": 4, "disagree": 0, "too_close_to_tell": 1}, "on_each_pair's_order": {"agree": 7, "disagree": 0, "too_close_to_tell": 3}, "mean_difference": -0.086, "mean_absolute_difference_as_percent_of_the_mean_size": 49.4, "mean_absolute_difference_in_changes_between_members_as_percent_of_their_mean_size": 7.1}, "ωB97M-V against r²SCAN+rVV10": {"on_each_member's_sign": {"agree": 1, "disagree": 0, "too_close_to_tell": 1}, "on_each_pair's_order": {"agree": 1, "disagree": 0}, "mean_difference": -0.09, "mean_absolute_difference_as_percent_of_the_mean_size": 200.0, "mean_absolute_difference_in_changes_between_members_as_percent_of_their_mean_size": 22.2}, "RPBE against r²SCAN+rVV10": {"on_each_member's_sign": {"agree": 3, "disagree": 0, "too_close_to_tell": 2}, "on_each_pair's_order": {"agree": 7, "disagree": 0, "too_close_to_tell": 3}, "mean_difference": 0.092, "mean_absolute_difference_as_percent_of_the_mean_size": 52.9, "mean_absolute_difference_in_changes_between_members_as_percent_of_their_mean_size": 11.1}}}]}